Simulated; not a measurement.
{"formula": "ZrCrP", "space_group": "Pnma", "property": "a calculation that gave no result", "of": {"calculation": "a search for hops corrected by DFT", "settings": {"ion": "P", "by": "interstitial", "directions": 1}}, "method": {"name": "a search for hops corrected by DFT, for the crystal as relaxed in r²SCAN", "program": "UPET 0.3.1, and the DFT code"}, "notes": ["The remaining notes are on the crystal's structure and ground state.", "r²SCAN puts the magnetic metals Cr, Fe and Co too low in energy beside many of their compounds, so one that has been made can seem unstable, most of all where that element is among its competing phases.", "r²SCAN can give a metal moments that are too large, or that the real one lacks, and can choose the wrong order.", "r²SCAN's large moments on Cr made several metals' volumes over 5% too large in our tests."], "structure": {"cell": {"a": 6.449, "b": 3.738, "c": 7.659}, "sites": [["Zr", "4c", 0.0275, 0.25, 0.1735], ["Cr", "4c", 0.137, 0.25, 0.5571], ["P", "4c", 0.2674, 0.25, 0.8666]], "relaxed_in": "r²SCAN", "starting_structure": "a calculated one from the Materials Project"}, "ground_state": {"method": "r²SCAN", "program": "dft", "energy_above_hull_meV_per_atom": 21, "magnetic_order": "antiferromagnetic"}, "notes_on_the_results": {"notes": ["No barrier is given for interstitial P, since DFT didn't settle the saddle in 10 steps from the learned potential's structure. The search ran in the learned potential PET-OMat, in a supercell of 48 atoms that repeats every 9.9 Å, with the crystal's lattice held. The interstitial is neutral, since the crystal is a metal. As the potential relaxes it in this supercell, without DFT, the interstitial is a pair of P atoms 2.12 Å apart that share one P site. Energies are counted from the interstitial's lowest form, and the potential's values, in the same supercell, are in brackets. Those values, all of the potential's other figures below and the lengths of the hops come from structures that the potential relaxed and DFT didn't. The hops calculated in r²SCAN are one in which 3 atoms move together, by 2.59, 1.24 and 0.90 Å, with its saddle at 1.30 eV (1.17); one in which 3 atoms move together, by 3.22, 1.24 and 1.24 Å, at 1.31 eV (1.49); one in which 3 atoms move, but not in step, by 4.69, 0.90 and 0.90 Å, at 1.40 eV (1.50). DFT's steps broke off before they had settled the saddle at 1.40 eV, so that energy is only the last step's, and is no result. The potential's own energies, on structures that it relaxed and DFT didn't, give 1.17 eV in this supercell. Taken as they stand, DFT's give a path in the bc plane at 1.30 eV. That figure comes from a run that broke down, so it is no result. The potential's own figures are also in doubt, since the top of a hop that may decide the barrier changes from 1.17 to 0.95 eV between supercells of 48 and 288 atoms. Within one search, any second potential only recalculates the energies, with no atom moved, and its figures aren't given here."]}, "run_times": {"this_calculation": ["The learned potential PET-OMat, relaxations and nudged elastic bands for an interstitial's hops, then single points of the smaller cell in MACE-MPA-0 (49 atoms, at least 9 paths, minima and saddles relaxed again with 289 atoms): 22 min on 16 vCPUs (AMD EPYC).", "The learned potential PET-OMat, finite-difference Hessian to precondition DFT's steps, 4 runs (49 atoms): 26 to 43 s each on 4 vCPUs (AMD EPYC), summing to 2.4 min.", "r²SCAN single point, 32 runs (49 atoms, 72 k-points, spin-polarised): 97 s to 3.5 min each on 16 vCPUs (AMD EPYC), summing to 68 min.", "Together these used 24 vCPU-hours."]}}